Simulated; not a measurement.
{"formula": "RbW3Cl9", "space_group": "P-3", "property": "electric field gradients and quadrupole couplings", "method": {"name": "r²SCAN+U (U = 3 eV on W)", "program": "dft", "known_error": "In our tests on 74 crystals, none a known magnet or with a U, 83 quadrupole couplings lay typically 10% from the measured ones, but small ones can be far off, and in four salts with nearly degenerate d orbitals Fe's Mössbauer splittings were mostly 1.6 to 3 times too large."}, "notes": ["The gradients are for atoms at rest. Vzz is the tensor's principal value of largest size. A coupling is the size of eQVzz/h, for the isotope's tabulated quadrupole moment Q (Stone, IAEA, INDC(NDS)-0833, 2021). A site's number counts its element's sites in the structure's order.", "Spin–orbit coupling is left out, which can move the gradients at and beside W. In our tests it moved some heavy elements' by next to nothing, and Bi's in Bi₂Se₃ by over half.", "We haven't compared a gradient at W with measurement, so the known error doesn't cover it.", "The remaining notes are on the crystal's structure and ground state.", "The gap in r²SCAN+U may be too narrow, but a U on Mo or W can also open a gap in a crystal that is really a metal.", "The magnetic orders were compared without spin–orbit coupling, which is strong on W, and can change which is lowest.", "r²SCAN+U can choose the wrong magnetic order, or give one to a crystal that really has none."], "caution": "The crystal's structure or ground state is in some doubt; see the notes after the results.", "structure": {"cell": {"a": 9.477, "c": 8.735}, "sites": [["Rb", "2d", "1/3", "2/3", 0.0684], ["W", "6g", 0.0237, 0.2021, 0.6465], ["Cl", "6g", 0.0257, 0.2209, 0.1788], ["Cl", "6g", 0.0458, 0.4206, 0.807], ["Cl", "6g", 0.1685, 0.7524, 0.5004]], "relaxed_in": "r²SCAN+U (U = 3 eV on W)", "starting_structure": "a measured one from the Crystallography Open Database"}, "values": {"sites": {"Rb": {"Vzz_1e21_V_per_m2": 1.01, "asymmetry": 0.16, "isotope": "87Rb", "quadrupole_coupling_size_MHz": 3.27, "highest_NQR_line_MHz": 1.64}, "W": {"Vzz_1e21_V_per_m2": -11.2, "asymmetry": 0.66}, "Cl1": {"Vzz_1e21_V_per_m2": -14.5, "asymmetry": 0.25, "isotope": "35Cl", "quadrupole_coupling_size_MHz": 28.7, "highest_NQR_line_MHz": 14.5}, "Cl2": {"Vzz_1e21_V_per_m2": 15.9, "asymmetry": 0.25, "Vzz_axis": "towards a neighbouring W", "isotope": "35Cl", "quadrupole_coupling_size_MHz": 31.5, "highest_NQR_line_MHz": 15.9}, "Cl3": {"Vzz_1e21_V_per_m2": -14.5, "asymmetry": 0.24, "isotope": "35Cl", "quadrupole_coupling_size_MHz": 28.7, "highest_NQR_line_MHz": 14.5}}}, "ground_state": {"method": "r²SCAN+U", "program": "dft", "energy_above_hull_meV_per_atom": 142, "magnetic_order": "ferrimagnetic"}, "notes_on_the_results": {"notes": ["By Löwdin's projections, Cl1's p orbital along the axis of Vzz holds 1.93 electrons, and the two across it 1.70 each on average; Cl2's p orbital along the axis of Vzz holds 1.66 electrons, and the two across it 1.93 each on average; Cl3's p orbital along the axis of Vzz holds 1.93 electrons, and the two across it 1.70 each on average. These counts move charge from anions to cations, so they compare only between sites with like neighbours, and to about 0.03 electron. In our tests such counts followed large changes of a gradient, but not always those of about 10%.", "The gradients are those of the magnetic state, whose order, uneven filling of the orbitals or slight distortion can give a site a gradient or an asymmetry that the structure's symmetry forbids. Where it makes a site's atoms differ, the largest is given. Vzz runs from −14.5 to −14.0 at Cl1, from −14.5 to −13.9 at Cl3 and from −11.2 to +5.8 at W. An NQR line leaves out the hyperfine field of that order, which would split it.", "The remaining notes are on the crystal's structure and ground state.", "Its volume ends 8% larger than in the measured structure from which it began, which is beyond the usual error.", "The lowest calculated mixture of competing phases rests on the fitted energy of W, with which that metal's compounds are usually off by 0.1 eV for each of its atoms, and seldom by over 0.3. Alloys and other metal-rich compounds of W are left out in r²SCAN+U, and one of them might lower the mixture.", "Its opposed W moments are equal, as in an antiferromagnet, and it counts as ferrimagnetic only because the cell that was calculated lacks the symmetry that relates their sites in the structure that is given.", "In its magnetic order, a distortion shifts atoms by up to 0.10 Å, which is averaged out in the structure that is given.", "The electrons with a U may settle in several states, and this is the lowest that a search found in this cell.", "A U works against bonds between atoms of Mo or W, and favours moments in their place: in our tests with r²SCAN, it removed the pairs of MoO₂'s measured structure, and took the real La₂Mo₂O₇ from 9 to 67 meV per atom above the hull. Here such atoms have moments and lie near enough to bond, so those moments, the structure and any gap may be false, and the crystal may seem more stable than it is."]}, "run_times": {"this_property": ["r²SCAN+U single point with electric field gradients (26 atoms, 64 k-points, spin-polarised): 2.3 min on 16 vCPUs (AMD EPYC).", "r²SCAN+U single point (26 atoms, 64 k-points, spin-polarised): 2.6 min on 16 vCPUs (AMD EPYC).", "Together these used 77 vCPU-minutes."]}}